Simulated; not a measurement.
{"formula": "K3Pu2ZrS6", "space_group": "C2/m", "property": "band gap", "method": {"name": "HSE06, without phonons or spin–orbit coupling", "program": "dft"}, "notes": ["HSE06 exaggerates a metal's splitting of the spins, and can make a half-metal of one that really has no such gap, or no moments.", "The calculation keeps the crystal's symmetry, so it could miss a gap that needs orbitals or charges to order, or atoms to pair.", "The remaining notes are on the crystal's structure and ground state.", "A partly filled 5f shell has several states in r²SCAN, and a calculation can end in one that is up to 0.1 eV per atom above the lowest, with another gap and another ranking of the magnetic orders. In our tests, r²SCAN's volumes for metals with moments on plutonium ran from 6% too small to 10% too large.", "The ground state's moments on plutonium are the spins alone, without the orbital moments that spin–orbit coupling brings. The real moments on plutonium, and their order, may be quite different, and in many such metals they vanish.", "DFT can miss strong correlation in the 5f bands of plutonium, so the real states at the Fermi level may be quite different.", "r²SCAN+rVV10 can give a metal moments that are too large, or that the real one lacks, and can choose the wrong order."], "caution": "Some of these results are doubtful; see the notes after them.", "structure": {"cell": {"a": 6.916, "b": 12.13, "c": 7.621, "beta": 107.97}, "sites": [["K", "2a", 0, 0, 0], ["K", "4g", 0, 0.3297, 0], ["Pu", "4h", 0, 0.1659, 0.5], ["Zr", "2d", 0, 0.5, 0.5], ["S", "4i", 0.2529, 0, 0.7052], ["S", "8j", 0.2241, 0.3439, 0.7036]], "relaxed_in": "r²SCAN+rVV10", "starting_structure": "a calculated one from the Alexandria database"}, "values": {"band_gap_eV": 0.0, "gap_of_one_spin_eV": 3.39}, "ground_state": {"method": "r²SCAN+rVV10", "program": "dft", "energy_above_hull_meV_per_atom": 9, "band_gap_eV": 0.0, "band_gap_with_spin_orbit_eV": 0.0, "magnetic_order": "ferromagnetic", "kind_of_order_is_decided_in_this_method": false}, "notes_on_the_results": {"notes": ["It is a half-metal in HSE06: the minority spin has a gap of 3.39 eV, with the Fermi level about 3.0 eV above the gap's lower edge.", "In r²SCAN+rVV10 it is a half-metal too.", "The remaining notes are on the crystal's structure and ground state.", "The magnetic order is undecided, since the lowest states are too close to rank with confidence."], "on_the_method": {"known_error": "In our tests HSE06 and r²SCAN disagreed on which magnets are half-metals, as on Co₂MnSi and Co₂FeSi, and we have no test of one spin's gap against measurement."}}, "run_times": {"this_property": ["HSE06 single point with band energies (12 atoms, 4×4×4 k-mesh, bands at 8 k-points, spin-polarised): 22 min on 16 vCPUs (Intel Xeon).", "HSE06 single point with band energies (12 atoms, 4×4×4 k-mesh, bands at 8 k-points, spin-polarised): 31 min on 32 vCPUs (Intel Xeon).", "PBEsol+U single point, 2 runs (12 atoms, 12 k-points, spin-polarised): 18 to 36 s each on 4 vCPUs (Intel Xeon).", "PBEsol+U search for the lowest filling of the orbitals (12 atoms, 12 k-points, spin-polarised, light settings): 3.8 min on 4 vCPUs (Intel Xeon).", "Together these used 23 vCPU-hours."]}}